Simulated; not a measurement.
{"formula": "La5Sn2O12", "space_group": "C2/m", "property": "surface energy and work function", "of": {"face": "(1 1 -2)", "terminations": ["SnO4, with O at 0.37 Å and 5 La at 0.84 Å beneath it as cut", "O, with O at 0.89 Å beneath it as cut"]}, "method": {"name": "r²SCAN on a slab", "program": "dft", "known_error": "In our r²SCAN tests on four faces of Fe and Ni, work functions were 0.25 to 1.0 eV too low, and Fe's mean surface energy matched measurement; other magnets' are untested."}, "notes": ["The slab was started in the crystal's magnetic order, and no other was tried at the face.", "The surface stress is rough: in our test on one face of a metal, it went from 0.8 to 1.9 N/m with the mesh and the thickness.", "The cut breaks 9.8 La–O (2.46 to 2.53 Å) and 4.4 Sn–O (2.07 to 2.12 Å) bonds per nm², for the two new faces together.", "The slab's two sides differ, so its energy and stress are their means, and any pair of numbers is in the order of the terminations.", "The slab is bare and stoichiometric. A learned potential (PET-OMat) chose its cut and starting positions, from which r²SCAN relaxed it, with its middle held. A reconstruction may have been missed, and no other thickness was tried.", "The values leave out spin–orbit coupling.", "The remaining notes are on the crystal's structure and ground state.", "r²SCAN can give a metal moments that are too large, or that the real one lacks, and can choose the wrong order."], "caution": "Some of these results are doubtful; see the notes after them.", "structure": {"cell": {"a": 13.099, "b": 6.216, "c": 7.751, "beta": 107.09}, "sites": [["La", "2a", 0, 0, 0], ["La", "4i", 0.3027, 0, 0.6605], ["La", "4i", 0.3055, 0, 0.1428], ["Sn", "4h", 0, 0.2431, 0.5], ["O", "4i", -0.0001, 0, 0.682], ["O", "4i", 0.4986, 0, 0.6788], ["O", "8j", 0.1556, 0.2482, 0.0757], ["O", "8j", 0.1632, 0.2655, 0.5834]], "relaxed_in": "r²SCAN", "starting_structure": "a calculated one from the Alexandria database", "slab": {"atoms": 76, "thickness_A": 13.2, "surface_cell": {"a": 7.25, "b": 12.65, "gamma": 90.6}}}, "values": {"mean_surface_energy_J_per_m2": 0.69, "work_function_eV": [5.23, 5.6], "mean_tensile_surface_stress_averaged_over_directions_N_per_m": 0.9, "outer_atoms_move_out_from_slab_middle_A": [{"O": {"least": -0.23, "greatest": 0.19}, "Sn": -0.15}, {"O": -1.51}]}, "ground_state": {"method": "r²SCAN", "program": "dft", "energy_above_hull_meV_per_atom": 64, "magnetic_order": "ferromagnetic", "kind_of_order_is_decided_in_this_method": false}, "notes_on_the_results": {"notes": ["Relaxing forms new O–O bonds of 1.43 Å.", "It moves O atoms by up to 2.2 Å, so the values are of a face that has rearranged, and may no longer end as it was cut.", "The slab has a gap of 0.18 eV, at whose middle the Fermi level is taken.", "Another cut of this face gives 0.72 J/m².", "The remaining notes are on the crystal's structure and ground state.", "The crystal's carriers and moments are those of holes in its anions' p bands. A functional without exact exchange spreads such holes too far, and so can a hybrid on the same symmetric structure. A real crystal would probably trap them, on single anions or in bonds between two, and not be a magnetic metal."]}, "run_times": {"this_property": ["The learned potential PET-OMat, first guess at the structure, which DFT may not use (19 atoms): 8 s on 4 vCPUs (AMD EPYC).", "The learned potential PET-OMat, screening and relaxations of candidate slabs, 3 runs (at most 96 atoms): from 86 s (1 face) to 5.3 min (14 faces) on 16 vCPUs, summing to 8.8 min.", "r²SCAN relaxation in a fixed cell, 7 runs (spin-polarised, cell with vacuum): from 96 s (38 atoms, 30 k-points, 6 steps) to 9.0 min (76 atoms, 15 k-points, 12 steps) on 16 vCPUs (AMD EPYC), summing to 30 min.", "r²SCAN single point, 12 runs: from 56 s (19 atoms, 9×9×9 k-mesh, spin-polarised) to 8.2 min (76 atoms, 40 k-points, spin-polarised, cell with vacuum) on 16 vCPUs (AMD EPYC), summing to 37 min.", "r²SCAN single point with band energies, 4 runs (cell with vacuum): from 2.6 min (76 atoms, 45 k-points, bands at 14 k-points) to 12 min (76 atoms, 40 k-points, bands at 17 k-points, spin-polarised) on 16 vCPUs (AMD EPYC), summing to 25 min.", "Together these used 27 vCPU-hours.", "These runs were for 6 cuts of its faces together."]}}